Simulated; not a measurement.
{"formula": "CsGdTeS", "space_group": "P-6m2", "property": "magnetic ground state among collinear orders", "method": {"name": "r²SCAN+rVV10", "program": "dft", "known_error": "On compounds whose moments are Gd's in our tests, it told rightly whether a magnet has a net moment or is an antiferromagnet in 74 of 88, and gave a net moment to 14 of the 68 antiferromagnets. Its competing phases and elements may have used any of our builds. Put on one zero, their energies agreed within 0.13 meV per atom in nine of ten, but about one magnetic run in fifty ended in another state."}, "notes": ["The moments are spins alone, and a site's is that within a sphere whose radius is about 0.4 of its atom's shortest bond.", "The values with spin–orbit coupling rest on a further run, with no atom moved and the spins started along c. All the others leave it out.", "The gap in r²SCAN+rVV10 is typically 20 to 30% too narrow, by our tests.", "With spin–orbit coupling a gap in r²SCAN+rVV10 is usually too narrow, so it needn't be nearer the real one than the gap without.", "The nearest spins form triangles, whose three spins can't all be opposed. So a non-collinear order, which this search leaves out, may be lower."], "caution": "Some of these results are doubtful; see the notes after them.", "structure": {"cell": {"a": 4.297, "c": 16.958}, "sites": [["Cs", "1a", 0, 0, 0], ["Cs", "1d", "1/3", "2/3", 0.5], ["Gd", "2i", "2/3", "1/3", 0.2281], ["Te", "2g", 0, 0, 0.3366], ["S", "2h", "1/3", "2/3", 0.1472]], "relaxed_in": "r²SCAN+rVV10", "starting_structure": "a calculated one from the Open Quantum Materials Database"}, "values": {"magnetic_order": "antiferromagnetic", "kind_of_order_is_decided_in_this_method": true, "net_moment_μB_per_formula_unit": 0.0, "site_moments_μB": {"Gd": [6.99, -6.99]}, "with_spin_orbit": {"sizes_of_spin_moments_μB": {"Gd": 6.96}}, "without_it_on_the_same_k_points": {"sizes_of_spin_moments_μB": {"Gd": 6.99}}, "list_of_orders": [{"order": "the ground state's order (spins opposed in 2/3 of the Gd–Gd pairs at 4.30 Å, 2/3 at 7.44 Å, all at 7.74 Å and all at 9.22 Å)", "energy_meV_per_magnetic_atom": -1.5}, {"order": "spins opposed in 2/3 of the Gd–Gd pairs at 4.30 Å, 2/3 at 7.44 Å, none at 7.74 Å and all at 9.22 Å", "energy_meV_per_magnetic_atom": -1.5}, {"order": "spins opposed in 2/3 of the Gd–Gd pairs at 4.30 Å, 2/3 at 7.44 Å, all at 7.74 Å and none at 9.22 Å", "energy_meV_per_magnetic_atom": -1.5}, {"order": "spins opposed in 2/3 of the Gd–Gd pairs at 4.30 Å, 2/3 at 7.44 Å, none at 7.74 Å and none at 9.22 Å", "energy_meV_per_magnetic_atom": -1.5}, {"order": "parallel spins", "energy_meV_per_magnetic_atom": 0}]}, "ground_state": {"method": "r²SCAN+rVV10", "program": "dft", "energy_above_hull_meV_per_atom": 33}, "notes_on_the_results": {"notes": ["By their coarse meshes of k-points, the list's energies can be several meV off.", "Spins are opposed in 2/3 of the Gd–Gd pairs at 4.30 Å. The spins form alternating (102) layers, 3.4 Å apart.", "This is the lowest state found from nine collinear starts. The list's distances and energies, per Gd, are from rougher runs with fewer k-points, on the structure relaxed from parallel spins. With the full k-points, and relaxed only where that promised a gain, this state lies 1.3 meV per Gd below parallel spins. Relaxing this order promised next to no gain, so its structure is the one to which the parallel start relaxed. The list leaves out further states, from −1.3 up."]}}